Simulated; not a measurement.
{"formula": "RbPuGe2Cl8", "space_group": "P-1", "property": "magnetic ground state among collinear orders", "method": {"name": "r²SCAN+rVV10", "program": "dft", "known_error": "On compounds of Ce, Yb and the actinides in our tests, it told rightly whether a magnet has a net moment or is an antiferromagnet in 29 of 41, and gave moments to 30 of 43 that have no magnetic order."}, "notes": ["The moments are spins alone, and a site's is that within a sphere whose radius is about 0.4 of its atom's shortest bond.", "The values with spin–orbit coupling rest on a further run, with no atom moved and the spins started along c. All the others leave it out. A small change in an actinide's spin doesn't show that the coupling matters little.", "A partly filled 5f shell has several states in r²SCAN, and a calculation can end in one that is up to 0.1 eV per atom above the lowest, with another gap and another ranking of the magnetic orders.", "The moments on plutonium are the spins alone, without the orbital moment, which opposes the spin and is usually as large or larger. The real moments on plutonium, and their order, may be quite different, or they may vanish. With five 5f electrons plutonium's real moment is about 1 μB at most, and with six it is zero, so a larger spin here doesn't mean a larger real moment.", "r²SCAN puts the filled 5f levels of plutonium too high and the empty ones too low, so the real gap may be much wider than r²SCAN's, as it was by 1.5 to 2 eV in our tests of three dioxides.", "With spin–orbit coupling a gap in r²SCAN+rVV10 is usually too narrow, so it needn't be nearer the real one than the gap without."], "caution": "Some of these results are doubtful; see the notes after them.", "values": {"magnetic_order": "ferromagnetic", "kind_of_order_is_decided_in_this_method": false, "net_moment_μB_per_formula_unit": 5.0, "magnetisation_T": 0.16, "site_moments_μB": {"Pu": 4.69}, "with_spin_orbit": {"sizes_of_spin_moments_μB": {"Pu": 4.52}, "net_spin_moment_μB_per_formula_unit": 4.85}, "without_it_on_the_same_k_points": {"sizes_of_spin_moments_μB": {"Pu": 4.69}, "net_spin_moment_μB_per_formula_unit": 5.0}, "list_of_orders": [{"order": "spins opposed in none of the Pu–Pu pairs at 5.98 Å, none at 6.70 Å and all at 9.20 Å", "energy_meV_per_magnetic_atom": -1.8}, {"order": "spins opposed in all of the Pu–Pu pairs at 5.98 Å, all at 6.70 Å and none at 9.20 Å", "energy_meV_per_magnetic_atom": -1.1}, {"order": "spins opposed in all of the Pu–Pu pairs at 5.98 Å, none at 6.70 Å and all at 9.20 Å", "energy_meV_per_magnetic_atom": -1.1}, {"order": "spins opposed in all of the Pu–Pu pairs at 5.98 Å, all at 6.70 Å and all at 9.20 Å", "energy_meV_per_magnetic_atom": -1.0}, {"order": "parallel spins", "energy_meV_per_magnetic_atom": 0}]}, "structure": {"cell": {"a": 5.978, "b": 6.698, "c": 9.2, "alpha": 82.41, "beta": 86.3, "gamma": 88.11}, "sites": [["Rb", "1a", 0, 0, 0], ["Pu", "1b", 0, 0, 0.5], ["Ge", "2i", 0.4875, 0.4827, 0.2567], ["Cl", "2i", 0.2412, 0.8337, 0.2899], ["Cl", "2i", 0.2585, 0.346, 0.4695], ["Cl", "2i", 0.2774, 0.8574, 0.7159], ["Cl", "2i", 0.2496, 0.3956, 0.0921]], "relaxed_in": "r²SCAN+rVV10", "starting_structure": "a calculated one from the Alexandria database"}, "ground_state": {"method": "r²SCAN+rVV10", "program": "dft", "energy_above_hull_meV_per_atom": 83}, "notes_on_the_results": {"notes": ["By their coarse meshes of k-points, the list's energies can be several meV off.", "The magnetic order is undecided, since the lowest states are too close to rank with confidence. One of them has opposed spins and no net moment, and the values are for another.", "This is the lowest state found from 12 collinear starts. The list's distances and energies, per Pu, are from rougher runs with fewer k-points, on the structure relaxed from parallel spins. With the full k-points, and relaxed only where that promised a gain, the best other state lies within 0.1 meV per Pu of it. The list leaves out further states, from −0.9 up."]}}